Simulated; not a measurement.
{"formula": "BeSiN2", "space_group": "Pna2_1", "property": "core-level binding energy in X-ray photoemission", "of": {"line": "N 1s"}, "method": {"name": "HSE06 without the valence electrons' spin–orbit coupling, with a core electron taken out of one atom in a supercell of 64 atoms, and the valence electrons relaxed (ΔSCF)", "program": "dft", "known_error": "In our tests without moments, this calculation in HSE06 missed 25 measured lines of B to Ti by 0.45 eV on average, mostly on the low side."}, "notes": ["The hole leaves the supercell charged. The DFT code adds 0.60 eV for its periodic images, with the electrons' permittivity of 4.2 to 4.4 that it gives in r²SCAN.", "Counted from the valence band's top, an energy tells as much of that top as of the atom's charge, and a spectrum that is counted from the Fermi level would lie higher.", "The sites of N are numbered as the structure lists them, and a value without a site is the mean over its atoms.", "The energies are the calculation's own, with no measured line to set their scale. In the supercell, the DFT code's search for a lower state of the electrons was off. Satellites, vibrations and surfaces are left out.", "The remaining notes are on the crystal's structure and ground state.", "The gap in r²SCAN is typically 20 to 30% too narrow, by our tests."], "structure": {"cell": {"a": 4.971, "b": 5.741, "c": 4.673}, "sites": [["Be", "4a", 0.083, 0.1252, 0], ["Si", "4a", 0.0851, 0.625, -0.0003], ["N", "4a", 0.0847, 0.1281, 0.3795], ["N", "4a", 0.079, 0.6221, 0.374]], "relaxed_in": "r²SCAN", "starting_structure": "a measured one from the Crystallography Open Database"}, "values": {"binding_energy_from_the_valence_band_top_eV": 394.27, "binding_energy_from_the_valence_band_top_by_site_eV": {"N1": 394.26, "N2": 394.28}, "counted_from": "the valence band's top"}, "ground_state": {"method": "r²SCAN", "program": "dft", "energy_above_hull_meV_per_atom": 0, "magnetic_order": "none"}, "notes_on_the_results": {"notes": ["The same calculation in plain r²SCAN gives a mean of 395.31 eV. Part of that difference is the core's own, and alike in all of the element's crystals."]}, "run_times": {"this_property": ["HSE06 single point (16 atoms, 32 k-points): 13 s on 16 vCPUs (AMD EPYC).", "r²SCAN DFPT permittivity and Born charges with their ground state (16 atoms, 72 k-points, 288-point k-mesh for the field's response in a reduced basis): 30 s on 16 vCPUs (AMD EPYC).", "pydefect, image-charge correction: 2 s on 4 vCPUs (AMD EPYC).", "HSE06 ΔSCF core-level binding energy from a ground state and a spin-polarised core-hole run, 2 runs (64 atoms, 2×2×2 k-mesh): 8.4 to 8.8 min each on 16 vCPUs (AMD EPYC).", "r²SCAN single point (16 atoms, 32 k-points): 2 s on 4 vCPUs (AMD EPYC).", "r²SCAN ΔSCF core-level binding energy from a ground state and a spin-polarised core-hole run, 2 runs (64 atoms, 2×2×2 k-mesh): 22 to 24 s each on 16 vCPUs (AMD EPYC).", "Together these used 5.0 vCPU-hours."]}}